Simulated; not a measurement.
{"conductor": "TaP (TaAs type)", "space_group": "I4_1md (109)", "shape": "a free-standing (001) film whose faces are the two unlike sides of one cut, with the upper ending in Ta", "atoms_in_the_bare_cut's_repeat": "Ta2P2", "nominal_thickness_nm_at_r²SCAN's_lattice": 0.57, "series": ["The (001) films of TaP (TaAs type) whose faces are the two unlike sides of one cut, with the upper ending in Ta"], "about": "The ballistic conductance counts the channels that are open along the current, with the atoms at rest. It's the most that this perfect periodic structure could pass, with ideal contacts, and isn't a resistivity: a real line conducts far less once it's longer than a mean free path, and roughness can scatter its surface's states most.", "method": "Plane-wave PAW DFT in VASP, in r²SCAN, PBEsol and RPBE, at 450 eV, with the datasets P and Ta_pv, about 15 Å of vacuum and no dipole correction. The structure is r²SCAN's, and in PBEsol and RPBE it's scaled evenly to that method's own bulk volume, without being relaxed again. The self-consistent run, which gives the work function, has a Gaussian smearing of 0.06 eV, and k-points that span 60 Å or more. In its fixed potential we took the bands and their slopes at 3459 k-points in r²SCAN, on a mesh that is 4 times as fine near the Fermi level. Our own script then continued each level linearly across its cell of that mesh, found the chemical potential at 300 K, and averaged the number of open channels over the electrons' energies. The bulk's values are calculated likewise, along the same direction, with our tests' finer mesh and shorter step, which may still leave them a few per cent too high. The nominal thickness is that of a layer that holds the conductor's atoms at the bulk's mean volume for an atom. The excess energy is at 0 K, over as much of the bulk crystal as its atoms make. 1 fΩ m² is 10⁻¹⁵ Ω m², and one quantum is 77.5 µS.", "structure_found_by": "It's a flat cut through the crystal. It keeps r²SCAN's bulk lattice along its plane, in the shortest repeat. PBEsol relaxed all its atoms, both as cut and from a shaken start with no symmetry. The shaken one ended no lower, to within 4 meV, so r²SCAN then relaxed the other. Longer repeats and other packings weren't searched, so it needn't be the lowest form, and a real film might reconstruct or break up. r²SCAN's relaxation has 0.1 eV of smearing, and k-points that span 40 Å or more. With those it also tried a start with parallel moments and one with mixed signs. The cell is 0.100 eV lower with moments, so it was relaxed again with them, and the other methods start from those. Each method's final run also started from larger moments, whose state is taken, with no further relaxation, if it's over 3 meV lower. Another magnetic order may be lower still.", "tests": "Our sums gave free electrons' exact conductance within 1% in one, two and three dimensions, but they can miscount at a node or a small gap, usually upwards, unless the mesh there is very fine. Several metals' bulk conductances are within about 1% of those that a second code, our DFT code, gave by another method, and CoSi's and CuAl2's within 3%. A finer mesh moved most tested bulks' by at most about 1%. In seven films, of Cu, Ru, Mo, NiAl, MoP, CoSi and NbAs, a cutoff of 600 eV, 5 Å more vacuum, denser k-points or a finer mesh for the bands moved r²SCAN's conductance by at most 1.1%, its excess energy by 0.4% and its work function by 0.03 eV (0.7%). ", "lab_check": "The conductance hasn't been checked against measurements. The work functions missed our check, on 24 clean faces of ten elements, in films of 1.5 nm or more, against Derry, Kern and Worth's recommended values (as arXiv:1902.07811 quotes them). On average r²SCAN's were 0.28 eV (5.9%) off, PBEsol's 0.20 eV (4.2%) and RPBE's 0.41 eV (8.7%), mostly too low, where our mark was 5%. Their changes between faces were 38 to 43% off, against a mark of 35%, though about 89% had the right sign.", "doubts": ["Some of these results are doubtful; see the notes after them."], "results": {"r²SCAN": {"ballistic_conductance_along": {"[100]": {"in_quanta_of_2e2_over_h_per_nm_of_width": 2.66, "per_area_of_the_cross_section_per_fOhm_m2": 0.361, "the_bulk's_per_fOhm_m2": 0.0484, "over_the_bulk's": 7.47, "quanta_with_the_chemical_potential_shifted_by_eV": {"-0.2": 4.59, "-0.1": 3.48, "+0.1": 2.29, "+0.2": 2.91}, "percent_in_the_up_spin": 55, "conductivity_over_the_bulk's_if_all_states_had_one_lifetime": 4.67}, "[010]": {"in_quanta_of_2e2_over_h_per_nm_of_width": 2.88, "per_area_of_the_cross_section_per_fOhm_m2": 0.392, "the_bulk's_per_fOhm_m2": 0.0484, "over_the_bulk's": 8.1, "quanta_with_the_chemical_potential_shifted_by_eV": {"-0.2": 4.5, "-0.1": 3.7, "+0.1": 2.58, "+0.2": 3.28}, "percent_in_the_up_spin": 53, "conductivity_over_the_bulk's_if_all_states_had_one_lifetime": 5.31}}, "density_of_states_at_the_chemical_potential_per_eV_and_atom_of_the_conductor": 0.437, "the_bulk's_density_of_states": 0.0328, "mean_of_the_two_faces'_work_functions_eV": 4.83, "excess_energy_eV_per_atom": 0.898, "excess_energy_per_nominal_surface_J_m2": 2.6, "moments_in_the_atoms'_spheres_muB": {"least": -0.03, "most": 0.81, "sum": 0.9}}, "PBEsol": {"lengths_scaled_by": 0.994, "ballistic_conductance_along": {"[100]": {"in_quanta_of_2e2_over_h_per_nm_of_width": 5.4, "per_area_of_the_cross_section_per_fOhm_m2": 0.739, "the_bulk's_per_fOhm_m2": 0.0482, "over_the_bulk's": 15.3, "quanta_with_the_chemical_potential_shifted_by_eV": {"-0.2": 6.52, "-0.1": 6.35, "+0.1": 4.97, "+0.2": 5.29}, "percent_in_the_up_spin": 61, "conductivity_over_the_bulk's_if_all_states_had_one_lifetime": 8.88}, "[010]": {"in_quanta_of_2e2_over_h_per_nm_of_width": 4.84, "per_area_of_the_cross_section_per_fOhm_m2": 0.662, "the_bulk's_per_fOhm_m2": 0.0482, "over_the_bulk's": 13.7, "quanta_with_the_chemical_potential_shifted_by_eV": {"-0.2": 5.35, "-0.1": 5.26, "+0.1": 4.28, "+0.2": 3.65}, "percent_in_the_up_spin": 53, "conductivity_over_the_bulk's_if_all_states_had_one_lifetime": 6.49}}, "density_of_states_at_the_chemical_potential_per_eV_and_atom_of_the_conductor": 0.98, "the_bulk's_density_of_states": 0.0335, "mean_of_the_two_faces'_work_functions_eV": 4.76, "excess_energy_eV_per_atom": 0.948, "excess_energy_per_nominal_surface_J_m2": 2.78, "moments_in_the_atoms'_spheres_muB": {"least": 0.0, "most": 0.27, "sum": 0.31}}, "RPBE": {"lengths_scaled_by": 1.0073, "ballistic_conductance_along": {"[100]": {"in_quanta_of_2e2_over_h_per_nm_of_width": 5.05, "per_area_of_the_cross_section_per_fOhm_m2": 0.681, "the_bulk's_per_fOhm_m2": 0.0478, "over_the_bulk's": 14.3, "quanta_with_the_chemical_potential_shifted_by_eV": {"-0.2": 5.24, "-0.1": 4.99, "+0.1": 4.16, "+0.2": 3.16}, "percent_in_the_up_spin": 48, "conductivity_over_the_bulk's_if_all_states_had_one_lifetime": 8.49}, "[010]": {"in_quanta_of_2e2_over_h_per_nm_of_width": 5.01, "per_area_of_the_cross_section_per_fOhm_m2": 0.676, "the_bulk's_per_fOhm_m2": 0.0478, "over_the_bulk's": 14.2, "quanta_with_the_chemical_potential_shifted_by_eV": {"-0.2": 4.12, "-0.1": 4.61, "+0.1": 4.21, "+0.2": 3.37}, "percent_in_the_up_spin": 48, "conductivity_over_the_bulk's_if_all_states_had_one_lifetime": 7.86}}, "density_of_states_at_the_chemical_potential_per_eV_and_atom_of_the_conductor": 0.87, "the_bulk's_density_of_states": 0.036, "mean_of_the_two_faces'_work_functions_eV": 4.6, "excess_energy_eV_per_atom": 0.804, "excess_energy_per_nominal_surface_J_m2": 2.3, "moments_in_the_atoms'_spheres_muB": {"least": -0.01, "most": 0.6, "sum": 0.68}}, "PBEsol+SOC": {"no_result": "It's magnetic in PBEsol, and we added spin–orbit coupling only where there are no moments."}}, "agreement_on_the_conductance_per_area": {"[100]": {"range_across_methods_as_percent_of_their_mean": 64, "it_is": "above the bulk's in every method"}, "[010]": {"range_across_methods_as_percent_of_their_mean": 49, "it_is": "above the bulk's in every method"}}, "inside_the_film": {"about": "In r²SCAN. The shares of the conductance along [100] weigh each state by its projections on the atoms' spheres, which favour d orbitals.", "layers": 4, "spacings_of_the_top_layers_in_the_bulk_and_here_A": [[0.949, 0.788], [1.901, 1.937], [0.949, 0.969]], "percent_of_the_conductance_by_layer_from_the_top": [["Ta", 63.0], ["P", 5.3], ["Ta", 22.8], ["P", 8.9]]}, "structure_in_r²SCAN": {"repeat_A": [[3.3248, 0.0, 0.0], [0.0, 3.3248, 0.0]], "currents'_directions": {"[100]": [1.0, 0.0, 0.0], "[010]": [0.0, -1.0, 0.0]}, "atoms_A": [["P", 0.0, 1.662, 7.508], ["Ta", 1.662, 0.0, 8.477], ["P", 1.662, 1.662, 10.414], ["Ta", 0.0, 0.0, 11.201]], "their_moments_muB": [0.06, 0.06, -0.03, 0.8]}, "notes_on_the_results": {"doubts": ["It has moments in r²SCAN, unlike the bulk in these runs. r²SCAN tends to overestimate a metal's moments, so they may be too large or spurious.", "The methods differ by over half on the largest moment, which is part of their spread."]}, "run_times": ["r²SCAN relaxation of a bulk crystal, in VASP, 2 runs (4 atoms): 54 to 181 s each on 16 vCPUs (AMD EPYC, Intel Xeon).", "r²SCAN bands of a bulk crystal, in VASP (4 atoms): 4,726 s on 32 vCPUs (Intel Xeon).", "PBEsol relaxation of a bulk crystal, in VASP, 2 runs (4 atoms): 17 to 97 s each on 16 vCPUs (AMD EPYC).", "PBEsol bands of a bulk crystal, in VASP (4 atoms): 1,688 s on 32 vCPUs (Intel Xeon).", "RPBE relaxation of a bulk crystal, in VASP, 2 runs (4 atoms): 16 to 93 s each on 16 vCPUs (AMD EPYC, Intel Xeon).", "RPBE bands of a bulk crystal, in VASP (4 atoms): 1,651 s on 32 vCPUs (Intel Xeon).", "PBEsol bands with spin–orbit coupling of a bulk crystal, in VASP (4 atoms): 15,539 s on 32 vCPUs (Intel Xeon).", "PBEsol relaxation of a film, in VASP, 2 runs (4 atoms): 79 to 94 s each on 16 vCPUs (AMD EPYC, Intel Xeon).", "r²SCAN relaxation of a film, in VASP, 2 runs (4 atoms): 370 to 477 s each on 16 vCPUs (AMD EPYC).", "r²SCAN single point of a film, in VASP, 3 runs (4 atoms): 126 to 320 s each on 16 vCPUs (AMD EPYC).", "r²SCAN bands of a film, in VASP (4 atoms): 8,299 s on 16 vCPUs (AMD EPYC).", "r²SCAN single point of a bulk crystal, in VASP (4 atoms): 94 s on 16 vCPUs (AMD EPYC).", "PBEsol bands of a film, in VASP (4 atoms): 2,394 s on 16 vCPUs (AMD EPYC).", "PBEsol single point of a film, in VASP (4 atoms): 166 s on 16 vCPUs (AMD EPYC).", "PBEsol single point of a bulk crystal, in VASP (4 atoms): 56 s on 16 vCPUs (Intel Xeon).", "RPBE bands of a film, in VASP (4 atoms): 3,275 s on 16 vCPUs (AMD EPYC).", "RPBE single point of a film, in VASP (4 atoms): 105 s on 16 vCPUs (Intel Xeon).", "RPBE single point of a bulk crystal, in VASP (4 atoms): 102 s on 16 vCPUs (AMD EPYC)."]}